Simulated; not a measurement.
{"formula": "SrIr4Si2", "space_group": "P4_2/mnm", "property": "optical response and colour of a metal", "method": {"name": "r²SCAN", "program": "dft", "known_error": "In our tests on 21 metals, its reflectance near 633 nm missed the measured one by 4 percentage points in the median, but by 19 to 28 in copper, TiN and AuAl₂, and in an earlier test by 38 in VN."}, "notes": ["The spectrum is that of independent particles, without local fields or spin–orbit coupling. The free electrons' damping isn't calculated, but taken as 0.1 eV. The transitions between bands are smeared by 0.1 eV, and their lifetimes, which would smooth peaks and dips, are left out.", "A reflectance is a flat surface's at normal incidence, and the colour is that of its mirror reflection in daylight. They and ε are means over polarisations. The film is free-standing and has that mean ε, and the sunlight is AM1.5G. The sphere is far smaller than the wavelength, and a value for a range is a mean over photon energy.", "The lowest plasmon is taken as the first energy at which ε₁ rises through zero with an ε₂ under 2, or under 5 if that zero is sharp. The strongest peak of energy loss can lie far higher. Over 8 eV ε₁ often grazes zero, so the plasmon can be many eV wide, and another zero could have counted. Its energy hasn't been tested against measurement."], "structure": {"cell": {"a": 7.686, "c": 3.835}, "sites": [["Sr", "2a", 0, 0, 0], ["Ir", "8i", 0.1593, 0.5764, 0], ["Si", "4f", 0.2729, 0.2729, 0]], "relaxed_in": "r²SCAN", "starting_structure": "a calculated one from the Alexandria database"}, "values": {"unscreened_plasma_energy_of_free_electrons_eV": 3.34, "least_unscreened_plasma_energy_over_polarisations_eV": 2.94, "polarisation_of_plasmon_and_onset": "along c", "lowest_plasmon_eV": 16.4, "interband_onset_eV": null, "reflectance_percent": {"450 nm": 57, "550 nm": 51, "633 nm": 51, "650 nm": 51}, "permittivity_at_633_nm": {"ε1": 9.3, "ε2": 21}, "interband_ε2": {"0.5 eV": 36, "0.75 eV": 23, "1 eV": 24, "1.25 eV": 24, "1.5 eV": 21, "2 eV": 21, "3 eV": 19, "5 eV": 6.4}, "colour_CIELAB": {"L*": 77, "a*": 2, "b*": -5, "C*": 5}, "sunlight_absorbed_by_an_opaque_piece_percent": 47, "daylight_through_a_10_nm_film_percent": 20, "width_of_hyperbolic_range_eV": 0.0, "absorption_of_a_small_sphere_in_water_um2_per_um3": {"400 to 700 nm": 10, "700 to 1350 nm": 4.4}, "mean_interband_ε2_from_800_to_2500_nm": 25}, "ground_state": {"method": "r²SCAN", "program": "dft", "energy_above_hull_meV_per_atom": 83, "magnetic_order": "none"}, "notes_on_the_results": {"notes": ["The free electrons' plasma energy is 3.34 eV (2.9 across c and 4.0 along c). The plasmon is given for light polarised along c, where the crystal conducts best. That polarisation's ε₁ first rises through zero at 0.76 eV, but with an ε₂ of 24 that is too damped to count as a plasmon. The lowest zero that is sharp, or has little loss, is the plasmon at 16.40 eV.", "For light polarised along c, the ε₂ of the transitions between bands is already over 1 at 0.3 eV, the lowest energy that is looked at, so no onset is given. A clear window, in which it stays under 1 just above the plasmon, is looked for only where the plasmon lies under 5 eV.", "At 633 nm, depending on the polarisation, it reflects 48% across c and 55% along c, a contrast of 6 points by the unrounded values.", "The absorption of a small sphere of it in water has no strong, clear peak between 0.5 and 5 eV, but rises to 67 μm² per μm³ by 5 eV. The sphere's plasmon needs ε₁ near −3.5 and a small ε₂.", "From 1.22 eV to 1.49 eV, ε₁ is negative for one polarisation and positive for another, and that is the widest of several such stretches. But to count as hyperbolic it has to be larger in size than ε₂ in both, and no such range is 0.05 eV wide. Within that stretch it comes nearest at 1.36 eV, where ε is 16 + 19i across c and −4.2 + 31i along c."]}, "run_times": {"this_property": ["r²SCAN single point with independent-particle optics (14 atoms, 252 k-points, 63-point k-mesh for the optics, 206 bands, k·p interpolation between the k-points): 3.0 min on 4 vCPUs (Intel Xeon)."]}}